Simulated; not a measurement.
{"formula": "Pb3ZrTi2O9", "space_group": "Pmm2", "property": "Seebeck coefficient against doping and temperature", "of": {"carriers": "electrons"}, "method": {"name": "Boltzmann equation at a constant relaxation time, on r²SCAN's bands with spin–orbit coupling", "program": "The DFT code and BoltzTraP2 26.3.1", "known_error": "In our only tests with gaps over 1 eV in r²SCAN, on three oxides and TiCoSb, whose gaps reach 2.2 eV, it fell short of all 14 measured coefficients, typically by a third. Our checks add no k-points between the lines that a note describes, so a value can occasionally be off by several times what they show, above all where many bands cross near an edge, as in a supercell."}, "notes": ["Each mass is that of one parabolic band with as many electrons and the same conductivity or Seebeck coefficient.", "While one sign of carrier conducts, the coefficient depends on how the relaxation time changes with energy, and not on its length. The second set of values has scattering in proportion to the density of states, which in doped crystals missed measurements by more, nearly always falling short, and sometimes had the wrong sign.", "The highest power factor is sought among the dopings of 10¹⁷ to 10²¹ per cm³ that give the coefficient the carriers' own sign, and leave the Fermi level within 0.5 eV of the gap.", "Doping only moves the Fermi level in the static crystal's bands, which is crude at 10²¹ per cm³. Phonon drag and polarons are left out, and whether the crystal can be so doped or so heated isn't calculated.", "The remaining notes are on the crystal's structure and ground state.", "The gap in r²SCAN is typically 20 to 30% too narrow, by our tests."], "caution": "Some of these results are doubtful; see the notes after them.", "values": {"net_doping_per_cm3": [1e+18, 1e+19, 1e+20, 1e+21], "seebeck_coefficient_microvolt_per_K": {"300 K": [-633, -435, -238, -56], "600 K": [-690, -492, -294, -99], "900 K": [-723, -525, -327, -131]}, "seebeck_coefficient_with_scattering_by_density_of_states_microvolt_per_K": {"300 K": [-609, -411, -215, -41], "600 K": [-675, -477, -279, -97], "900 K": [-718, -519, -322, -135]}, "seebeck_coefficient_by_axis_microvolt_per_K": {"a": {"300 K": [-641, -442, -246, -72], "600 K": [-707, -508, -311, -119], "900 K": [-741, -542, -344, -147]}, "b": {"300 K": [-624, -425, -227, -27], "600 K": [-663, -464, -264, -49], "900 K": [-683, -485, -285, -74]}, "c": {"300 K": [-690, -492, -298, -90], "600 K": [-760, -562, -364, -171], "900 K": [-827, -628, -431, -243]}}, "conductivity_over_relaxation_time_1e18_per_ohm_m_s": {"300 K": [0.018, 0.18, 1.8, 14], "600 K": [0.014, 0.14, 1.4, 11], "900 K": [0.012, 0.12, 1.2, 9.9]}, "conductivity_over_relaxation_time_by_axis_1e18_per_ohm_m_s": {"a": {"300 K": [0.03, 0.3, 2.9, 25], "600 K": [0.026, 0.26, 2.6, 23], "900 K": [0.023, 0.23, 2.3, 21]}, "b": {"300 K": [0.025, 0.25, 2.4, 15], "600 K": [0.017, 0.17, 1.6, 11], "900 K": [0.012, 0.12, 1.2, 7.8]}, "c": {"300 K": [0.00044, 0.0044, 0.046, 0.65], "600 K": [0.00057, 0.0057, 0.059, 0.66], "900 K": [0.00071, 0.0071, 0.072, 0.82]}}, "fermi_level_above_the_conduction_band_bottom_eV": {"300 K": [-0.13, -0.07, -0.01, 0.1], "600 K": [-0.32, -0.2, -0.07, 0.09], "900 K": [-0.52, -0.34, -0.15, 0.06]}, "conductivity_mass_in_electron_masses": {"300 K": [1.5, 1.5, 1.6, 2.1], "600 K": [1.9, 1.9, 2.0, 2.5], "900 K": [2.3, 2.3, 2.4, 2.8]}, "seebeck_mass_in_electron_masses": {"300 K": [3.0, 2.9, 2.9, 1.9], "600 K": [2.3, 2.3, 2.2, 1.8], "900 K": [2.0, 2.0, 1.9, 1.7]}, "highest_power_factor_over_relaxation_time_1e10_W_per_m_K2_s": {"300 K": 11, "600 K": 16, "900 K": 19}, "doping_at_that_power_factor_per_cm3": {"300 K": 2e+20, "600 K": 4e+20, "900 K": 5e+20}, "seebeck_coefficient_at_that_power_factor_microvolt_per_K": {"300 K": -177, "600 K": -185, "900 K": -188}, "gap_of_these_bands_eV": 2.44}, "structure": {"cell": {"a": 3.965, "b": 11.792, "c": 4.367}, "sites": [["Pb", "1a", 0, 0, 0], ["Pb", "2g", 0, 0.3251, 0.0011], ["Zr", "1d", 0.5, 0.5, 0.5586], ["Ti", "2h", 0.5, 0.1622, 0.5511], ["O", "1b", 0, 0.5, 0.6613], ["O", "1c", 0.5, 0, 0.6529], ["O", "1d", 0.5, 0.5, 0.1114], ["O", "2g", 0, 0.1625, 0.6438], ["O", "2h", 0.5, 0.163, 0.1517], ["O", "2h", 0.5, 0.3231, 0.6486]], "relaxed_in": "r²SCAN", "starting_structure": "a calculated one from the Materials Project"}, "ground_state": {"method": "r²SCAN", "program": "dft", "energy_above_hull_meV_per_atom": 23, "magnetic_order": "none"}, "notes_on_the_results": {"notes": ["The bands have a gap of 2.44 eV, against a gap of 2.46 eV without spin–orbit coupling.", "Within 0.3 eV of their bottom, the conduction bands have minima at the zone-boundary point k = (0, 0, 0.5) (one valley) and at the zone-boundary point k = (0, 0, 0.5) (one valley, 0.23 eV higher). Here k is in the reciprocal axes of the conventional cell. Valleys with a barrier of under 15 meV between them count as one. Where two bands cross, the interpolation can make the crossing look like a valley.", "The sums count the calculated bands' states within 1.2 eV of the band edges, with BoltzTraP2's limit on the Fermi function's argument (fd._FD_XMAX) set to 60. For the second set, our script finds the mean squared velocity at each energy in bins of 0.005 meV, on up to eight randomly shifted k-meshes.", "BoltzTraP2 interpolated the bands from 1,197 k-points that symmetry leaves distinct, and misses further points near the edges by about 1 meV. The crystal's lattice planes lie up to 11.8 Å apart, so each k-point near a band edge was put on a line of 16 across the zone, at right angles to those planes. As a check, the sums were repeated with lines of half as many, and with a Fourier series that is smoother from one line to the next, each time with other random shifts. That changes the given tables of Seebeck coefficients and conductivities by 1% or less, with a coefficient's size taken as at least 86 μV/K and at most 500.", "The values without an axis are for grains of all orientations side by side. It can conduct under 5% as well along c as it does at best, so the coefficient there is of little use."]}, "run_times": {"this_property": ["r²SCAN+SOC single point with band energies, 7 runs (15 atoms, 50 k-points): from 34 s (bands at 48 k-points) to 5.4 min (bands at 235 k-points) on 16 vCPUs, summing to 18 min.", "BoltzTraP2, band interpolation and Boltzmann transport, 3 runs (15 atoms, 28 bands): from 32 s (635 irreducible k-points) to 55 s (1,197 irreducible k-points) on 4 vCPUs (AMD EPYC), summing to 2.3 min.", "BoltzTraP2, band interpolation and search for valleys (15 atoms, 28 bands, 265 irreducible k-points): 3 s on 4 vCPUs (AMD EPYC).", "Together these used 4.9 vCPU-hours."]}}